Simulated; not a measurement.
{"formula": "CoRuIr2O8", "space_group": "Cmmm", "property": "altermagnetism and spin splitting", "method": {"name": "r²SCAN+U (U = 2.3 eV on Co)", "program": "dft", "known_error": "Its classing of a given order agreed with a second analysis for all 137 antiferromagnets in our tests, so it is as sure as the calculated order and structure."}, "notes": ["The values leave out spin–orbit coupling.", "The remaining notes are on the crystal's structure and ground state.", "The magnetic orders were compared without spin–orbit coupling, which is strong on Ru and Ir, and can change which is lowest.", "r²SCAN+U can choose the wrong magnetic order, or give one to a crystal that really has none."], "caution": "The crystal's structure or ground state is in some doubt; see the notes after the results.", "values": {"is_altermagnet": false, "largest_spin_moment_within_a_sphere_μB": 2.41}, "structure": {"cell": {"a": 6.325, "b": 6.389, "c": 6.233}, "sites": [["Co", "2a", 0, 0, 0], ["Ru", "2d", 0, 0, 0.5], ["Ir", "4l", 0, 0.5, 0.2485], ["O", "4i", 0, 0.3088, 0], ["O", "4j", 0, 0.3076, 0.5], ["O", "8o", 0.1984, 0, 0.2603]], "relaxed_in": "r²SCAN+U (U = 2.3 eV on Co)", "starting_structure": "a calculated one from the Alexandria database"}, "ground_state": {"method": "r²SCAN+U", "program": "dft", "energy_above_hull_meV_per_atom": 0, "magnetic_order": "antiferromagnetic"}, "notes_on_the_results": {"notes": ["In the calculated order, spins are opposed in half of the Co–Ru pairs at 3.12 Å and in none of the Co–Co pairs at 4.50 Å. The real crystal's pattern can be another.", "It isn't an altermagnet, since a translation takes one spin's atoms to the other's, which makes the two spins' bands the same at every k-point. None of the orders that were searched is one.", "The remaining notes are on the crystal's structure and ground state.", "The crystal comes out as a metal with its U, which suits insulators: a U favours moments, and an order of charges or orbitals that would open a gap can be missed.", "Spin–orbit coupling takes the ground state's density of states at the Fermi level from 0.14 to 0.32 per eV per atom."]}}